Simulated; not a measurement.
{"formula": "RbAu(N3)4", "space_group": "C2/c", "property": "Mössbauer parameters", "of": {"nucleus": "197Au"}, "method": {"name": "r²SCAN", "program": "dft", "known_error": "Those of linear gold(I) were 11 to 38% too small, and those of square-planar gold(III) up to 1.9 mm/s off, most of all where the measured one is near zero."}, "notes": ["Spin–orbit coupling is left out, which can move the gradients at and beside Au. In our tests it moved some heavy elements' by next to nothing, and Bi's in Bi₂Se₃ by over half.", "The remaining notes are on the crystal's structure and ground state.", "r²SCAN makes azides too stable beside N₂. So an azide can seem stable though the real one would release energy by giving off N₂.", "The gap in r²SCAN is typically 20 to 30% too narrow, by our tests."], "values": {"sites": {"Au": {"isomer_shift_mm_per_s": null, "quadrupole_splitting_mm_per_s": 1.97, "Vzz_1e21_V_per_m2": 18.6, "asymmetry": 0.06, "Vzz_axis": "at 88° to its shortest bond (to N)"}}}, "structure": {"cell": {"a": 10.634, "b": 10.64, "c": 7.992, "beta": 90.81}, "sites": [["Rb", "4e", 0, 0.0803, 0.25], ["Au", "4e", 0, 0.4909, 0.25], ["N", "8f", 0.0954, 0.1813, 0.9171], ["N", "8f", 0.1095, 0.2809, 0.8664], ["N", "8f", 0.1203, 0.3471, 0.3164], ["N", "8f", 0.137, 0.3834, 0.8132], ["N", "8f", 0.1895, 0.1013, 0.5472], ["N", "8f", 0.217, 0.3771, 0.3865]], "relaxed_in": "r²SCAN", "starting_structure": "a calculated one from the Materials Project"}, "ground_state": {"method": "r²SCAN", "program": "dft", "energy_above_hull_meV_per_atom": 565, "magnetic_order": "none"}, "notes_on_the_results": {"notes": ["The parameters are for atoms at rest. Velocities are for the γ ray of 77.3 keV. The splitting has the sign of eQVzz, for the ground level's tabulated quadrupole moment Q of +547 mb (Stone, IAEA, INDC(NDS)-0833, 2021).", "At Au the isomer shift comes out as +1.10 mm/s.", "By Löwdin's projections in the DFT code, Au's d orbitals hold 9.12 electrons, and dxy + dx²−y² − (dxz + dyz)/2 − dz² is −0.59, with z along the axis of Vzz. These counts move charge from anions to cations, so they compare only between sites with like neighbours, and to about 0.03 electron. A positive imbalance makes Vzz more positive, but uneven p orbitals, which aren't counted, often outweigh it.", "The isomer shift is against a source in Pt, from the density at the nucleus by a straight line that is fitted to the measured shifts of 12 sites. It misses those by nearly a fifth of their range, so the shift isn't given as a value."]}, "run_times": {"this_property": ["r²SCAN single point with electric field gradients (28 atoms, 96 k-points): 71 s on 4 vCPUs (Intel Xeon).", "r²SCAN single point (28 atoms, 96 k-points): 16 s on 16 vCPUs (AMD EPYC).", "Together these used 9.0 vCPU-minutes."]}}